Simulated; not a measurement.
{"formula": "HfBe5", "space_group": "P6/mmm", "property": "phonon spectrum", "method": {"name": "harmonic phonons by finite displacements in r²SCAN", "program": "The DFT code for the forces and phonopy 4.13 for the interpolation, with our own scripts for the force constants and sums", "known_error": "In our tests on crystals that r²SCAN makes metals without moments, the entropy at 298 K was typically 2% from the measured one and at worst 13% too low (13 crystals), the highest optical frequency at Γ, without any longitudinal shift, typically 4% and at worst 14% (14), and the zone's boundary wasn't tested."}, "notes": ["The force constants are from frozen waves at 12 distinct wavevectors, on a superlattice that is at least 13 Å across.", "The electrons are smeared by 0.15 eV, which weakens any anomaly that comes from the Fermi surface.", "The sums over the modes are given whether or not the crystal survives to each temperature, and leave out anharmonicity, thermal expansion and the electrons' part.", "The k-points can move a metal's low modes far: in our tests a denser mesh raised one by half in one metal, and made a large imaginary one real in another.", "An instability that the Fermi surface causes between the calculated wavevectors could be missed, as could a weak one to a uniform strain.", "The Debye temperature is that of a Debye spectrum with the same mean frequency, and can lie far from the usual one, which rests on the sound waves.", "The dispersion's lines are in the reciprocal axes of the conventional cell, and run from Γ up to the wave that doubles the primitive cell. A point with * is interpolated, which is least sure for the lowest branches, and can make a real mode imaginary.", "The values leave out spin–orbit coupling."], "structure": {"cell": {"a": 4.52, "c": 3.432}, "sites": [["Hf", "1a", 0, 0, 0], ["Be", "2c", "1/3", "2/3", 0], ["Be", "3g", 0.5, 0, 0.5]], "relaxed_in": "r²SCAN", "starting_structure": "a calculated one from the Materials Project"}, "values": {"has_imaginary_modes": false, "highest_frequency_cm-1": 750, "optical_frequencies_at_gamma_cm-1": [252, 326, 326, 442, 469, 469, 501, 501, 564, 564, 567, 647, 647, 647, 728], "frequencies_at_zone_boundary_cm-1": {"L": [82, 126, 160, 365, 392, 420, 430, 437, 438, 476, 508, 516, 527, 616, 662, 675, 678, 740], "M": [99, 105, 145, 340, 359, 404, 432, 449, 453, 467, 484, 486, 580, 622, 629, 636, 670, 708], "A": [123, 137, 137, 366, 366, 406, 406, 438, 520, 526, 544, 544, 569, 569, 576, 658, 658, 750]}, "dispersion_cm-1": {"(ζ, 0, 0)": {"ζ = 0": [0, 0, 0, 252, 326, 326, 442, 469, 469, 501, 501, 564, 564, 567, 647, 647, 647, 728], "ζ = 1/8*": [43, 52, 67, 259, 328, 334, 441, 470, 478, 494, 499, 524, 566, 605, 638, 644, 646, 726], "ζ = 1/4": [76, 85, 115, 283, 337, 359, 440, 470, 481, 484, 491, 496, 572, 621, 637, 638, 643, 720], "ζ = 3/8*": [97, 97, 138, 318, 351, 389, 443, 450, 463, 470, 487, 492, 577, 616, 636, 637, 660, 713], "ζ = 1/2": [99, 105, 145, 340, 359, 404, 432, 449, 453, 467, 484, 486, 580, 622, 629, 636, 670, 708]}, "(ζ, ζ, 0)": {"ζ = 0": [0, 0, 0, 252, 326, 326, 442, 469, 469, 501, 501, 564, 564, 567, 647, 647, 647, 728], "ζ = 1/6*": [78, 90, 125, 294, 348, 364, 442, 465, 473, 474, 495, 497, 573, 620, 635, 640, 645, 718], "ζ = 1/4": [96, 98, 133, 344, 377, 390, 434, 448, 450, 460, 491, 492, 579, 615, 620, 641, 672, 706], "ζ = 1/3*": [95, 118, 118, 392, 392, 399, 399, 428, 444, 476, 484, 484, 581, 612, 612, 644, 691, 691], "ζ = 1/2": [99, 105, 145, 340, 359, 404, 432, 449, 453, 467, 484, 486, 580, 622, 629, 636, 670, 708]}, "(0, 0, ζ)": {"ζ = 0": [0, 0, 0, 252, 326, 326, 442, 469, 469, 501, 501, 564, 564, 567, 647, 647, 647, 728], "ζ = 1/8*": [62, 62, 71, 284, 336, 336, 440, 446, 446, 504, 504, 559, 593, 593, 640, 640, 670, 722], "ζ = 1/4": [106, 107, 107, 363, 364, 364, 412, 412, 438, 512, 512, 544, 620, 620, 632, 632, 695, 711], "ζ = 3/8*": [119, 130, 130, 381, 381, 394, 394, 438, 454, 527, 527, 528, 592, 592, 638, 653, 653, 740], "ζ = 1/2": [123, 137, 137, 366, 366, 406, 406, 438, 520, 526, 544, 544, 569, 569, 576, 658, 658, 750]}}, "density_of_states": {"bin_width_cm-1": 40, "percent_of_modes": [0, 1, 9, 7, 0, 0, 0, 1, 3, 10, 11, 11, 11, 4, 6, 10, 6, 7, 3]}, "mean_frequency_cm-1": 452, "mean_frequency_by_element_cm-1": {"Hf": 127, "Be": 517}, "debye_temperature_of_the_mean_frequency_K": 868, "widest_gap_cm-1": 92, "branch_groups": [{"branches": 3, "range_cm-1": [0, 160], "kinetic_energy_percent": {"Hf": 95}}, {"branches": 15, "range_cm-1": [252, 750], "kinetic_energy_percent": {"Be": 99}}], "zero_point_energy_meV_per_atom": 84.1, "vibrational_free_energy_meV_per_atom": {"50 K": 84, "100 K": 83, "200 K": 78, "298 K": 66, "600 K": 0, "1000 K": -141}, "vibrational_entropy_J_per_K_mol_atoms": {"50 K": 0.8, "100 K": 2.9, "200 K": 8.1, "298 K": 13.8, "600 K": 27.7, "1000 K": 39.6}, "isochoric_heat_capacity_J_per_K_mol_atoms": {"50 K": 1.9, "100 K": 4.5, "200 K": 11.6, "298 K": 16.7, "600 K": 22.3, "1000 K": 24.0}, "isochoric_specific_heat_at_298_K_J_per_g_K": 0.448, "mean_on_site_force_constant_N_per_m": {"Hf": 212, "Be": 150}, "rms_displacement_along_one_axis_at_298_K_Å": {"Hf": 0.059, "Be": 0.075}, "rms_displacement_along_one_axis_at_0_K_Å": {"Hf": 0.029, "Be": 0.063}, "rms_displacement_by_axis_at_298_K_Å": {"Hf": {"c": 0.062, "perpendicular to c": 0.058}, "Be": {"c": 0.069, "perpendicular to c": 0.078}}}, "ground_state": {"method": "r²SCAN", "program": "dft", "energy_above_hull_meV_per_atom": 0, "magnetic_order": "none"}, "notes_on_the_results": {"notes": ["The zone's boundary is listed only where a wave doubles the cell. The softest mode there has 91% of its kinetic energy on Hf, and moves the atoms mostly perpendicular to c."]}, "run_times": {"this_property": ["r²SCAN single point (6 atoms, 2,304 k-points): 12 s on 4 vCPUs (Intel Xeon).", "r²SCAN single point, 43 runs: from 8 s (6 atoms, 2,304 k-points) to 97 s (24 atoms, 576 k-points) on 16 vCPUs, summing to 30 min.", "phonopy, phonon spectrum and thermal properties from given force constants (6 atoms): 1 s on 4 vCPUs (Intel Xeon).", "phonopy, phonon density of states from given force constants (6 atoms): 2 s on 4 vCPUs (Intel Xeon).", "phonopy, phonon dispersion from given force constants (6 atoms): 1 s on 4 vCPUs (Intel Xeon).", "Together these used 8.0 vCPU-hours."]}}